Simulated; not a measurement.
{"formula": "CuB4O7", "space_group": "Cmcm", "property": "lattice thermal conductivity", "of": {"temperature_K": 600}, "method": {"name": "the phonons' Boltzmann equation with three-phonon, four-phonon and isotope scattering but none by spins, and wave-like tunnelling between branches, on forces from r²SCAN", "program": "The DFT code, phono3py 4.13 and FourPhonon 1.3, with our own scripts for the force constants", "known_error": "In our test of r²SCAN near 300 K on 44 crystals that are bonded in three dimensions, it lay typically 13% above single crystals' measured values and 50% above polycrystals', and one in ten was off by a factor of 2. None of those was a metal or a magnet, or held hydrogen."}, "notes": ["The crystal is taken as perfectly ordered, and any mixing of its elements on one kind of site, as in a solid solution, would usually lower the conductivity, and greatly if their masses differ widely.", "The conductivity is a mean over directions, for the perfect lattice as it is at 0 K, whether or not that survives to this temperature.", "The force constants were fitted to the forces in 30 randomly displaced supercells, with Born charges found by perturbation theory with PBEsol+U, on the crystal as relaxed in that, with a U of 7 eV on Cu.", "The strongest bonds set the cubic forces' share, which says little of a loosely held atom.", "The carriers' medians are weighted by the heat that each mode carries, and that of the free path needn't be the product of the other two. These medians follow whichever modes still carry the heat, so more scattering can raise them.", "Branches are counted from the lowest at each wavevector.", "The phonons' mesh has 294 wavevectors, and a listed mode's share of the heat is that of all its equivalent wavevectors together. The modes nearest Γ also stand for the longer waves that the mesh misses, so their shares, and those of the lowest frequencies, depend on the mesh.", "Tunnelling between branches is in the conductivity, and is left out of the shares of the heat and of the medians.", "The grains' walls are taken to scatter every phonon. The values by axis within one grain have the bulk crystal's tunnelling.", "An element's sites are numbered in the order in which the structure lists them.", "The heat capacity and the diffusivity too are the vibrations' alone.", "Wavevectors q are in the reciprocal axes of the conventional cell.", "The remaining notes are on the crystal's structure and ground state.", "r²SCAN can choose the wrong magnetic order, or give one to a crystal that really has none."], "caution": "The crystal's structure or ground state is in some doubt; see the notes after the results.", "values": {"conductivity_W_per_m_K": 13, "conductivity_by_axis_W_per_m_K": {"a": 12, "b": 12, "c": 16}, "isotopically_pure_conductivity_W_per_m_K": 13, "conductivity_in_100_nm_grains_W_per_m_K": 9.0, "conductivity_by_axis_within_one_100_nm_grain_W_per_m_K": {"a": 8.1, "b": 7.4, "c": 12}, "frequency_below_which_heat_is_carried_in_100_nm_grains_cm-1": {"50%": 175, "90%": 619}, "percent_of_heat_by_the_lowest_three_branches_in_100_nm_grains": 49, "lattice_thermal_diffusivity_mm2_per_s": 2.9, "isochoric_heat_capacity_MJ_per_m3_K": 4.44, "heat_carriers": {"median_free_path_nm": 32, "median_speed_km_per_s": 5.1, "median_lifetime_ps": 6.9, "percent_of_heat_capacity_that_carries_half_the_heat": 0.54}, "frequency_below_which_heat_is_carried_cm-1": {"50%": 118, "90%": 516}, "percent_of_heat_by_frequency_cm-1": {"0 to 100": 39, "100 to 200": 31, "200 to 300": 10, "300 to 400": 7, "400 to 500": 3, "500 to 600": 3, "600 to 700": 2, "over 700": 5}, "percent_of_heat_by_branch": {"1": 21, "2": 26, "3": 17, "4": 3, "5": 3, "6": 3, "7 to 72": 27}, "modes_that_carry_the_most_heat": [{"branch": 2, "at": "q = (0, 1/7, 0)", "equivalent_wavevectors": 2, "frequency_cm-1": 46, "speed_km_per_s": 6.1, "lifetime_ps": 80, "percent_of_heat": 5.4}, {"branch": 2, "at": "q = (0, 0, 1/7)", "equivalent_wavevectors": 2, "frequency_cm-1": 57, "speed_km_per_s": 5.8, "lifetime_ps": 46, "percent_of_heat": 4.0}, {"branch": 1, "at": "q = (0, 1/7, 0)", "equivalent_wavevectors": 2, "frequency_cm-1": 40, "speed_km_per_s": 5.5, "lifetime_ps": 53, "percent_of_heat": 2.9}, {"branch": 3, "at": "q = (1/3, 0, 0)", "equivalent_wavevectors": 2, "frequency_cm-1": 109, "speed_km_per_s": 9.7, "lifetime_ps": 10, "percent_of_heat": 2.8}, {"branch": 3, "at": "q = (0, 0, 1/7)", "equivalent_wavevectors": 2, "frequency_cm-1": 101, "speed_km_per_s": 10, "lifetime_ps": 10.0, "percent_of_heat": 2.6}, {"branch": 1, "at": "q = (1/3, 1/7, 0)", "equivalent_wavevectors": 4, "frequency_cm-1": 68, "speed_km_per_s": 5.1, "lifetime_ps": 22, "percent_of_heat": 2.6}, {"branch": 2, "at": "q = (1/3, 1/7, 1/7)", "equivalent_wavevectors": 8, "frequency_cm-1": 96, "speed_km_per_s": 5.6, "lifetime_ps": 10, "percent_of_heat": 2.6}, {"branch": 3, "at": "q = (0, 1/7, 1/7)", "equivalent_wavevectors": 4, "frequency_cm-1": 119, "speed_km_per_s": 8.7, "lifetime_ps": 7.3, "percent_of_heat": 2.3}], "heat_capacity_weighted_anharmonic_linewidth_percent_of_frequency": 1.3, "cubic_forces_at_classical_thermal_displacements_percent_of_harmonic": 14, "four_phonon_percent_of_heat_carrying_phonons_scattering": 7, "tunnelling_percent_of_conductivity": 8}, "structure": {"cell": {"a": 10.8, "b": 6.477, "c": 5.107}, "sites": [["Cu", "4c", 0, 0.2207, 0.25], ["B", "8e", 0.2031, 0, 0], ["B", "8g", 0.1138, 0.6869, 0.25], ["O", "4c", 0, 0.576, 0.25], ["O", "8g", 0.2205, 0.5226, 0.25], ["O", "16h", 0.1269, 0.1833, 0.5202]], "relaxed_in": "r²SCAN", "starting_structure": "a calculated one from the Materials Project"}, "ground_state": {"method": "r²SCAN", "program": "dft", "energy_above_hull_meV_per_atom": 25, "magnetic_order": "antiferromagnetic"}, "notes_on_the_results": {"notes": ["The forces are those of the antiferromagnetic state that was calculated, at 0 K. Its spins then have less symmetry than the crystal, so the fit averages the force constants over their domains, and misses the harmonic forces by 0.4%. Heat that the spins carry is left out, and so is their scattering of phonons. That scattering would lower the lattice's part, above all where the spins are disordered. In our test at 300 K, MnF₂, MnO and MnTe, and NiO and Fe₂O₃ with a U, came out at 0.7 to 1.4 times their measured conductivities, but Cr₂O₃ at 3.4 times.", "The conductivity would be 7% higher without four-phonon scattering, and 1% lower in the relaxation-time approximation.", "Our own correction for the longest sound waves, which phono3py's mesh samples poorly, gives 15% of the conductivity.", "Tunnelling isn't calculated again for the mean values without four-phonon scattering, with one isotope of each element and in grains, but is held at 1.1 W/(m K).", "By the fitted force constants, the lowest optical mode at Γ is 145 cm⁻¹, moving the atoms mostly along b, with 99% of its kinetic energy on Cu; and the lowest mode of the waves that double the cell, at q = (1/2, 1/2, 0), is 125 cm⁻¹, with 70% of its kinetic energy on Cu and 22% on O (15% on O3).", "A separate calculation of its harmonic spectrum, by frozen waves, found no imaginary mode at its own wavevectors.", "The remaining notes are on the crystal's structure and ground state.", "Without a U, the gap in r²SCAN of a compound with moments on an open d shell can be several times too narrow."]}, "run_times": {"this_property": ["Drawing of randomly displaced supercells: 3 s on 4 vCPUs (Intel Xeon).", "r²SCAN single point, 34 runs (spin-polarised): from 22 s (144 atoms, 4 k-points) to 4.7 min (240 atoms, 12 k-points) on 16 vCPUs (AMD EPYC), summing to 47 min.", "PBEsol+U single point, 3 runs (48 atoms, spin-polarised): from 9 s (30 k-points) to 35 s (108 k-points) on 16 vCPUs (AMD EPYC), summing to 54 s.", "PBEsol+U search for the lowest filling of the orbitals (48 atoms, 12 k-points, spin-polarised, light settings): 33 s on 4 vCPUs (AMD EPYC).", "PBEsol+U relaxation (48 atoms, 30 k-points, spin-polarised, 6 steps): 20 s on 16 vCPUs (AMD EPYC).", "PBEsol+U single point with band energies, 3 runs (48 atoms, 108 k-points, spin-polarised): from 39 s (bands at 30 k-points) to 81 s (bands at 146 k-points) on 16 vCPUs (AMD EPYC), summing to 2.9 min.", "PBEsol+U DFPT permittivity and Born charges with their ground state (48 atoms, 45 k-points, 96-point k-mesh for the field's response in a reduced basis, spin-polarised): 13 min on 16 vCPUs (AMD EPYC).", "phono3py and FourPhonon, phonon Boltzmann transport with three-phonon scattering and randomly sampled four-phonon processes, after a fit of force constants to given forces (24 atoms, 294 three-phonon q-points): 4.4 min on 16 vCPUs (Intel Xeon).", "Together these used 18 vCPU-hours."]}}